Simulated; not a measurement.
{"film": "NiAl", "face": "NiAl(110)", "precursor": "Ni(PF3)4", "co_reactants": ["Al(CH3)3", "H2"], "about": "A calculated cycle of thermal atomic layer deposition (ALD), in growth on one face of the film itself, so it says nothing of nucleation on another material. Its values are calculated, and use a measurement only where they say so. The precursor and the process may never have been tried, and volatility wasn't calculated. * marks an adsorbed species, (g) a gas and (s) a solid. Formulas show which atoms are joined, and no multiple bonds.", "caveat": "In rev-vdW-DF2's tests of this slab with Cl, CO and an adatom, a finer k-mesh than the energies' moved an energy of adsorption by up to 0.02 eV (1.2%), a wider cell (where the site was the same) by 0.01 eV (1.1%), and more held layers by 0.04 eV (2.9%), where the percentages are of those energies' mean size.", "series": ["Thermal ALD on NiAl(110) with Al(CH3)3 and then H2, in which the metal's precursor changes", "Thermal ALD on NiAl(110) from Ni(PF3)4, in which the co-reactant changes", "Thermal ALD from Ni(PF3)4 and Al(CH3)3 and then H2, in which the film or its face changes"], "conditions": "Ni(PF3)4 at 10 Pa for 2 s, then Al(CH3)3 at 100 Pa for 10 s, then H2 at 100 Pa for 10 s, each followed by 5 s in vacuum. Single Al(CH3)3 units are in equilibrium with larger molecules, which are taken to land as such units with no barrier.", "method": {"slab": "The slab was cut from the crystal at rev-vdW-DF2's lattice (a = 2.881 Å), and is 6.2 Å thick, with its lowest 50% of atoms held and Al and Ni outermost. In rev-vdW-DF2 it had the lowest surface energy of 8 endings of 5 low-index faces that aren't polar, each in its smallest cell, at chemical potentials midway between those of the film's equilibria with its two neighbouring solids.", "dft": "Plane-wave PAW DFT in our DFT code. Each adsorbed fragment and each step was calculated alone on a slab about 11 to 14 Å wide. Learned potentials proposed poses and paths, and rev-vdW-DF2 gave the structures and the adsorbates' harmonic vibrations. r²SCAN+rVV10, optB88-vdW and RPBE are single points on those. optB88-vdW is close kin to rev-vdW-DF2, so their agreement shows little. RPBE has no dispersion, and can leave a molecule unbound on those structures, which acts as a false barrier to its landing, so its kinetics means little for bulky precursors.", "network": "The steps were listed by rule: the loss of each ligand, the scissions of small fragments, chosen transfers of H and of ligands, and the ways to volatile products. A step outside that list may be faster. A metal complex or silane that any of our cycles doses is taken only in the pose in which it lands, even where a step makes it on the face. Some have a form that is lower by 0.2 to about 2 eV, so such a step can be far too slow. No step here joins C* to C2*, which can matter. The co-reactant by itself runs on all this cycle's steps, which depend on the precursor's ligands, so its own deposit, and whether growth counts as self-limited, can differ greatly between cycles on one face.", "rates": "Harmonic transition-state theory, on the adsorbates' own modes less a saddle's lowest, with those under 50 cm⁻¹ raised to that, and ideal gases with their full entropy. There's no tunnelling, and equivalent paths count once. Diffusion and a molecule's landing in its adsorbed state are assumed to have no barrier. An atom joins or leaves a solid, with no barrier, as a bare adatom. On a flat face a lone one usually lies well above the solid, so the last ligand may leave more easily at a real step or island. A metal atom can also do so with one of the face's O, as at a kink, and in a further run with one halogen. Either can give etching, which may or may not be real. Where DFT's layers of a compound film's own elements, or of Al or Zn, gather into islands, atoms also pass straight between those and the solids, which can speed etching as well as growth, though a step's values are a lone adatom's. Other atoms first have to leave theirs.", "simulation": "Our own mean-field rate equations, with 15 sites a nm² and nothing fitted to measurements, ran from the clean face for up to 100 cycles. Residues can go on building up for thousands, so even a growth that isn't marked as still changing may later fall, or stop. By-products never return, one with a metal, Si or B but no C or H leaves no faster than its vapour pressure in that functional allows (where it isn't also a reactant, and the calculated solids and 100 Pa of O2 can make it up; RPBE's is often many powers of ten above the others', and can give false etching), and the face keeps its structure. In a cycle, residues stay on top and block the face, and a solid that their chemical potentials favour is only noted. The precursor was also run by itself, on the steps that all its cycles on this face share, and once more with its metal's carbides, nitrides, oxides and phosphides free to grow and one atomic layer of the film within reach. Any carbon of its own can also become graphite, with no barrier, in a third such run, and in no other. In those three its own O, and its N except on a nitride, are crowded as its other fragments are. No other solid has a surface of its own, so the model can miss the growth of an oxide that ends a real window. The cycles ended sooner only where they repeated exactly, or were very slow to integrate. Any others are marked as still changing if their deposit varied by over 5% plus 0.005 atoms a nm² in the last 30, unless they swing. A swing's mean can depend on the time steps. The metal and each calculated compound of the film's two elements can grow, with no barrier to nucleation or to mixing, though a bare metal atom reaches a compound only through its pure solid, and one atomic layer of the earlier film can react in each cycle, or in the whole of a reactant's run by itself. Many windows rest on that depth. Bare foreign adatoms that are under 1e-20 a site name no solid, unless the face also holds islands of them, or bare carbon chains.", "crowding": "A fragment's binding weakens as in DFT's layers of it, or of one with the same two or more atoms other than H, and steeply beyond the densest, which a small cell can make too sharp for a large ligand. Any other, and NH3, is raised by the layer's spreading pressure times its van der Waals footprint, and if it's volatile by at most its binding. Any attraction in DFT's layers is left out, unless single atoms gather into islands. A gas with a calculated vapour pressure counts as volatile above 1e-4 Pa, a sharp switch that can itself start or stop the growth. Only this cycle's own layers lend their curves, so another cycle on this face may crowd the same fragment differently. A molecule that may lie on top of the layer takes almost no room, so one that evaporates slowly can pile up past a layer. A metal complex's saddle is raised as its reactants are, and any other by the mean of its two sides. There are no hydrogen bonds between unlike species, so NH3 and H2O are hindered too much. In 5678 of our rev-vdW-DF2 calculations of a fragment or a saddle in a layer of another, made after this rule was chosen, the mean rise was 0.52 eV, and 0.80 eV by this rule, whose mean error was 0.50 eV (77% of the rises' mean size). 40% of those layers were of O, CO, Cl or F, and 75% on pure metals. A full layer can jam, since a step's products need their whole size in it, which can give a false lack of growth. Growth can be very sensitive to those sizes: making one residue 7% smaller cut one cycle's a hundredfold, and giving fragments that differ only in H their own sizes, in place of one, moved some onsets by over 200 K, in several functionals alike. The model also assumes that H crowds only H, that bare metal atoms crowd only each other, that a co-reactant's own O, N, halogen, Si, B, Al or Zn species crowd only each other (but for O beside a halide or oxide precursor), and that all the rest crowd each other. In DFT's layers those groups do crowd each other. The assumption stands in for a real layer's defects and for reactions on top of it, so the groups' amounts can add up to more than a real face holds. One further run has a single group."}, "checks_against_measurements": ["This model missed our pass mark against published processes (70% of each outcome right, and temperatures within 50 K, better than guessing their median and 75% in order). So did an earlier version, whose cases guided its changes. It ran at its own doses, on flat faces, and is fitted to no case, but wasn't built blind to any. Growth counted, self-limited or not, at any temperature that the paper tried, unless one foreign solid stayed favoured. The figures are rev-vdW-DF2's. Its new cases are too few for a pass. Of 6 processes that grew the metal, it grew it in 3, but all of those are just old cases with one more dose. In 6 that grew an oxide or a nitride, it grew no metal, but nothing else either. For 7 precursors, its temperatures of decomposition were a mean 219 K from the published ones (42% of the absolute temperature; +162 K with its sign), or 120 K (23%; +40 K) if their carbon can become graphite, against 85 K for guessing their median. Many of the published ones are only upper bounds, and one is disputed. On the old cases, which are no test of the changes, it grew the metal in 19 of the 24 that did (RPBE in 4, and rev-vdW-DF2 in 2 if every adsorbate crowds every other), and wrongly in 3 of the 11 that didn't. It was off by 78 K (16%; +58 K) in 18 lowest reported temperatures of growth, against 47 K for guessing, and by 267 K (50%; +255 K) in 8 of decomposition, or 126 K (24%; +37 K) with graphite, against 86 K. Temperatures outside 50 to 650 °C count as those ends, and without graphite 9 of the 15 precursors didn't decompose below 650 °C. Most of the processes that grew the metal burn the ligands of Ru, Rh or Ir, and none confirms the model's growth from a chloride, or of a silicide or an aluminide.", "Against the tabulated enthalpies of 26 whole reactions of 12 precursors (halides, carbonyls and RuO₄), for each molecule of precursor, the mean absolute error was 1.57 eV (47% of the mean size) in rev-vdW-DF2, 1.59 (47%) in r²SCAN+rVV10, 1.94 (57%) in optB88-vdW and 1.76 (52%) in RPBE. Every one was too far uphill in every method, so the methods' spread doesn't show this error. VASP repeated three of them in all but RPBE, and was a further 0.05 to 0.36 eV uphill (2% to 13% of the error). In rev-vdW-DF2, 93 differences between them of over 0.3 eV (5.1 on average) were 15% off, and 95% had the right sign. So rev-vdW-DF2 missed our pass mark (0.5 eV and 15%). For 3 that burn two precursors' ligands, the mean absolute error was 5.53 eV (8.9% of the mean size) in rev-vdW-DF2, 4.46 (7.1%) in r²SCAN+rVV10, 5.67 (9.1%) in optB88-vdW and 4.88 (7.8%) in RPBE. So rev-vdW-DF2 missed our pass mark (the same).", "Against 15 barriers of small molecules on Ru, Rh, Ir and NiAl, derived from measurements (three are those of functionals that match molecular beams, one of them RPBE), the mean absolute error was 0.41 eV (46% of the mean size) in rev-vdW-DF2, 0.50 (55%) in r²SCAN+rVV10, 0.35 (39%) in optB88-vdW and 0.16 (18%) in RPBE. On average rev-vdW-DF2 put the 7 from the gas 0.56 eV (77%) too low, the 5 splittings on the surface 0.29 eV (31%) too low and the 3 recombinations 0.28 eV (22%) too high. In rev-vdW-DF2, 29 differences between them of over 0.2 eV (0.87 on average) were 58% off, and 86% had the right sign. So rev-vdW-DF2 missed our pass mark (0.2 eV and 25%, with differences under 50% off and 85% right in sign). RPBE met it. Trends between faces are barely tested. No measured case had a halogen, a precursor or a large ligand, or was on Mo or a silicide.", "Against 9 binding energies of H, O and small molecules on Ru, Rh and Ir, derived from measurements, the mean absolute error was 0.33 eV (29% of the mean size) in rev-vdW-DF2, 0.49 (43%) in r²SCAN+rVV10, 0.33 (29%) in optB88-vdW and 0.29 (25%) in RPBE. In rev-vdW-DF2, all of them were too strong. RPBE's error is mostly that of NH₃ and two alkanes, which it binds too weakly or not at all. In rev-vdW-DF2, 7 differences between them of over 0.2 eV (0.61 on average) were 25% off, and 100% had the right sign. So rev-vdW-DF2 missed our pass mark (0.2 eV and 25%, with differences under 50% off and 85% right in sign). Trends between faces are barely tested. No measured case had a halogen, a precursor or a large ligand, or was on Mo or a compound."], "this_network": {"fragments": 52, "steps": {"with a saddle": 66, "with no saddle on their lowest proposed path": 2, "dropped, since a fragment of theirs falls apart by itself": 1}, "layers": 13}, "how_steps_are_given": "Each functional's list is the reaction energy and the barrier (electronic, in eV), and log10 of the rate constant per second at 200, 300 and 400 °C. All are for the bare face, and count from reactants that lie apart, so crowding changes them. A rate is the constant times each reactant's coverage, and a landing's is for one site at its dose's pressure. The bonds and the prefactor are rev-vdW-DF2's, and the prefactor goes with the electronic barrier at 300 °C. The lists of fastest steps rank only scissions, chosen transfers and desorption, and not additions or most other reverse steps, which may be faster.", "cycle": {"simulation": "rev-vdW-DF2's at 400 °C", "outcome": "the cycles deposit an excess of the co-reactant's metal, with solid C favoured", "route": "A closed route for one unit of film, which doesn't run at any useful rate. It's pieced together from the commonest steps in any of that simulation's cycles, with a preference for taking up a co-reactant and for ordinary by-products. On balance this route takes up no H2.", "net": {"reaction": "Ni(PF3)4(g) + Al(CH3)3(g) → NiAl(s) + 4 PF3(g) + 3/2 C2H4(g) + 3/2 H2(g)", "electronic energy, and free energy at 200, 300 and 400 °C with each gas at 1 bar, in eV": {"rev-vdW-DF2": [2.12, -1.6, -2.28, -2.94], "r²SCAN+rVV10": [3.05, -0.67, -1.34, -2.0], "optB88-vdW": [2.23, -1.49, -2.16, -2.82], "RPBE": [1.71, -2.01, -2.68, -3.34]}, "agreement": "The functionals agree on the sign at 300 °C, where they differ by up to 1.34 eV, or 63% of its mean size.", "by_other_methods": {"about": "Enthalpy at 298 K, partly from measurement. The gases and the solid's free atoms are in each method, in Gaussians, with rev-vdW-DF2's vibrations. The atoms condense by their elements' measured enthalpies of sublimation (CRC Handbook, 2000), and a compound forms from its elements in rev-vdW-DF2. It has no spin–orbit coupling, whose lowering of a heavy atom would put deposition further downhill. No rate or simulation uses it. Against the tabulated enthalpies of 12 reductions of gaseous halides and oxides by H₂, the mean absolute error was 0.46 eV (20% of the mean size) in ωB97M-V, 0.55 (23%) in ωB97M(2) and 0.35 (15%) in CCSD(T). So ωB97M-V missed our pass mark (0.5 eV and 15%). On the 26 reactions by which the slabs' methods were checked, the mean absolute error was 0.72 eV (21% of the mean size) in ωB97M-V, 0.85 (25%) in ωB97M(2) and 0.32 (9.4%) in CCSD(T). On the 3 that burn ligands, the mean absolute error was 1.68 eV (2.7% of the mean size) in ωB97M-V, 1.68 (2.7%) in ωB97M(2) and 0.32 (2.1%) in CCSD(T) (on the 1 that gave a value). No scored case had Rh or Ir. The double hybrid ωB97M(2) can break down on Ni and Co complexes: it gives 4.0 eV for Ni(CO)4 → Ni + 4 CO, over twice CCSD(T)'s 1.9. No scored case had Co.", "enthalpy_at_25_°C_eV": {"CCSD(T)": 1.96, "ωB97M-V": 1.31, "ωB97M(2)": 3.99}}}, "doses": [{"dose": "Ni(PF3)4", "sum": "Ni(PF3)4(g) + Al* → NiAl(s) + 4 PF3(g)", "steps": [{"step": "Ni(PF3)4(g) → Ni(PF3)4*", "rev-vdW-DF2": [-0.45, 0.0, 3.6, 3.1, 2.7], "r²SCAN+rVV10": [-0.52, 0.0, 3.6, 3.6, 3.3], "optB88-vdW": [-0.63, 0.0, 3.6, 3.6, 3.5], "RPBE": [0.18, 0.18, -3.0, -2.4, -2.0]}, {"step": "Ni(PF3)4* → Ni(PF3)3* + PF3*", "rev-vdW-DF2": [-1.19, 1.29, 0.2, 2.5, 4.2], "r²SCAN+rVV10": [-1.48, 1.52, -2.3, 0.5, 2.5], "optB88-vdW": [-1.08, 1.2, 1.1, 3.3, 4.9], "RPBE": [-0.23, 1.47, -1.8, 1.0, 2.9], "bonds_at_the_saddle": "Ni–P 3.19 Å", "log10_prefactor": 13.9}, {"step": "Ni(PF3)3* → Ni(PF3)2* + PF3*", "rev-vdW-DF2": [-0.34, 0.22, 10.2, 10.6, 10.9], "r²SCAN+rVV10": [-0.39, 0.21, 10.2, 10.6, 10.9], "optB88-vdW": [-0.29, 0.2, 10.3, 10.7, 11.0], "RPBE": [-0.38, 0.23, 10.1, 10.5, 10.8], "bonds_at_the_saddle": "Ni–P 3.38 Å", "log10_prefactor": 12.5}, {"step": "Ni(PF3)2* → Ni(PF3)* + PF3*", "rev-vdW-DF2": [0.34, 0.54, 6.8, 7.8, 8.5], "r²SCAN+rVV10": [0.35, 0.54, 6.8, 7.8, 8.5], "optB88-vdW": [0.37, 0.54, 6.8, 7.8, 8.5], "RPBE": [0.26, 0.56, 6.5, 7.6, 8.3], "bonds_at_the_saddle": "Ni–P 2.59 Å", "log10_prefactor": 12.5}, {"step": "Ni(PF3)* → Ni* + PF3*", "rev-vdW-DF2": [0.37, 0.79, 3.9, 5.4, 6.4], "r²SCAN+rVV10": [0.33, 0.71, 4.8, 6.1, 7.0], "optB88-vdW": [0.4, 0.85, 3.3, 4.9, 5.9], "RPBE": [0.5, 1.04, 1.3, 3.2, 4.5], "bonds_at_the_saddle": "Ni–F 2.41 Å", "log10_prefactor": 12.3}, {"step": "PF3* → PF3(g)", "times": "4", "rev-vdW-DF2": [1.03, 1.03, 6.4, 8.1, 9.3], "r²SCAN+rVV10": [1.39, 1.39, 2.6, 5.0, 6.6], "optB88-vdW": [1.01, 1.01, 6.6, 8.3, 9.4], "RPBE": [0.5, 0.5, 12.1, 12.8, 13.1], "log10_prefactor": 17.2}, {"step": "Ni* → Ni(s)", "reaction_energy_eV": {"rev-vdW-DF2": -0.96, "r²SCAN+rVV10": -1.2, "optB88-vdW": -0.92, "RPBE": -0.87}}, {"step": "Ni(s) + Al* → NiAl(s)", "reaction_energy_eV": {"rev-vdW-DF2": -1.5, "r²SCAN+rVV10": -1.62, "optB88-vdW": -1.43, "RPBE": -1.6}}]}, {"dose": "Al(CH3)3", "sum": "Al(s) + Al(CH3)3(g) → 2 Al(CH3)* + 3/2 H2(g) + 1/2 C2*", "steps": [{"step": "Al(CH3)3(g) → Al(CH3)3*", "rev-vdW-DF2": [-0.91, 0.0, 5.0, 4.9, 4.9], "r²SCAN+rVV10": [-1.08, 0.0, 5.0, 4.9, 4.9], "optB88-vdW": [-0.93, 0.0, 5.0, 4.9, 4.9], "RPBE": [0.05, 0.05, -0.9, -0.6, -0.3]}, {"step": "Al(CH3)3* → Al(CH3)2* + CH3*", "rev-vdW-DF2": [-0.11, 0.13, 11.9, 12.1, 12.2], "r²SCAN+rVV10": [-0.26, 0.06, 12.5, 12.6, 12.7], "optB88-vdW": [0.0, 0.21, 11.0, 11.4, 11.6], "RPBE": [-0.08, 0.19, 11.2, 11.6, 11.8], "bonds_at_the_saddle": "Al–C 2.90 Å", "log10_prefactor": 13.2}, {"step": "Al(CH3)2* → Al(CH3)* + CH3*", "rev-vdW-DF2": [0.25, 0.42, 7.2, 8.0, 8.5], "r²SCAN+rVV10": [0.08, 0.36, 7.8, 8.5, 8.9], "optB88-vdW": [0.37, 0.45, 6.8, 7.7, 8.2], "RPBE": [0.39, 0.56, 5.7, 6.7, 7.4], "bonds_at_the_saddle": "Al–C 3.01 Å", "log10_prefactor": 11.7}, {"step": "CH3* → CH2* + H*", "rev-vdW-DF2": [0.4, 0.87, 5.1, 6.5, 7.5], "r²SCAN+rVV10": [0.36, 0.89, 5.0, 6.4, 7.5], "optB88-vdW": [0.43, 0.92, 4.6, 6.1, 7.2], "RPBE": [0.53, 0.96, 4.2, 5.8, 6.9], "bonds_at_the_saddle": "C–H 1.88 Å", "log10_prefactor": 14.2}, {"step": "CH2* → CH* + H*", "rev-vdW-DF2": [-0.35, 0.29, 10.6, 11.1, 11.4], "r²SCAN+rVV10": [-0.42, 0.27, 10.8, 11.2, 11.5], "optB88-vdW": [-0.31, 0.34, 10.1, 10.6, 11.0], "RPBE": [-0.32, 0.3, 10.5, 11.0, 11.3], "bonds_at_the_saddle": "C–H 1.61 Å", "log10_prefactor": 13.6}, {"step": "Al(s) → Al*", "reaction_energy_eV": {"rev-vdW-DF2": 0.18, "r²SCAN+rVV10": 0.28, "optB88-vdW": 0.12, "RPBE": 0.33}}, {"step": "Al* + CH3* → Al(CH3)*", "rev-vdW-DF2": [-1.26, 0.21, 10.9, 11.3, 11.6], "r²SCAN+rVV10": [-1.33, 0.36, 9.3, 10.0, 10.5], "optB88-vdW": [-1.33, 0.13, 11.7, 12.0, 12.1], "RPBE": [-1.63, 0.18, 11.2, 11.5, 11.8], "bonds_at_the_saddle": "Al–C 3.02 Å", "log10_prefactor": 13.1}, {"step": "CH* → C* + H*", "times": "1/2", "rev-vdW-DF2": [0.27, 1.14, 2.3, 4.2, 5.6], "r²SCAN+rVV10": [0.14, 1.1, 2.8, 4.7, 6.0], "optB88-vdW": [0.32, 1.2, 1.7, 3.8, 5.2], "RPBE": [0.41, 1.28, 0.9, 3.1, 4.6], "bonds_at_the_saddle": "C–H 1.72 Å", "log10_prefactor": 14.3}, {"step": "CH* + C* → CHC*", "times": "1/2", "rev-vdW-DF2": [-0.31, 1.16, 0.8, 2.9, 4.4], "r²SCAN+rVV10": [-0.29, 1.27, -0.4, 2.0, 3.7], "optB88-vdW": [-0.31, 1.13, 1.1, 3.2, 4.7], "RPBE": [-0.33, 1.18, 0.6, 2.8, 4.3], "bonds_at_the_saddle": "C–C 2.28 Å", "log10_prefactor": 13.1}, {"step": "CHC* → C2* + H*", "times": "1/2", "rev-vdW-DF2": [0.31, 1.29, 0.7, 2.9, 4.4], "r²SCAN+rVV10": [0.23, 1.29, 0.6, 2.8, 4.4], "optB88-vdW": [0.3, 1.3, 0.5, 2.7, 4.3], "RPBE": [0.36, 1.33, 0.2, 2.5, 4.1], "bonds_at_the_saddle": "C–H 1.44 Å", "log10_prefactor": 14.2}, {"step": "2 H* → H2*", "times": "3/2", "note": "Its top is the highest of several saddles.", "rev-vdW-DF2": [0.57, 0.78, 5.4, 6.9, 7.9], "r²SCAN+rVV10": [0.86, 0.87, 4.4, 6.1, 7.3], "optB88-vdW": [0.44, 0.78, 5.5, 7.0, 8.0], "RPBE": [0.36, 0.74, 5.8, 7.3, 8.3], "bonds_at_the_saddle": "H–H 1.26 Å", "log10_prefactor": 13.8}, {"step": "H2* → H2(g)", "times": "3/2", "rev-vdW-DF2": [0.04, 0.04, 11.8, 11.7, 11.6], "r²SCAN+rVV10": [0.04, 0.04, 11.8, 11.7, 11.6], "optB88-vdW": [0.05, 0.05, 11.6, 11.6, 11.5], "RPBE": [-0.01, 0.0, 12.3, 12.1, 11.9], "log10_prefactor": 12.0}]}, {"dose": "H2", "sum": "2 Al(CH3)* + 1/2 C2* → Al(s) + Al* + 3/2 C2H4(g)", "steps": [{"step": "Al(CH3)* → Al* + CH3*", "times": "2", "rev-vdW-DF2": [1.26, 1.47, -3.4, -0.7, 1.2], "r²SCAN+rVV10": [1.33, 1.69, -5.6, -2.5, -0.4], "optB88-vdW": [1.33, 1.47, -3.3, -0.6, 1.3], "RPBE": [1.63, 1.81, -6.9, -3.6, -1.3], "bonds_at_the_saddle": "Al–C 3.02 Å", "log10_prefactor": 12.3}, {"step": "CH3* → CH2* + H*", "times": "2", "values": "as above"}, {"step": "CH2* → CH* + H*", "times": "2", "values": "as above"}, {"step": "C2* + H* → CHC*", "times": "1/2", "rev-vdW-DF2": [-0.31, 0.98, 2.7, 4.6, 5.8], "r²SCAN+rVV10": [-0.23, 1.06, 1.9, 3.9, 5.2], "optB88-vdW": [-0.3, 1.0, 2.6, 4.4, 5.7], "RPBE": [-0.36, 0.97, 2.9, 4.7, 6.0], "bonds_at_the_saddle": "C–H 1.44 Å", "log10_prefactor": 13.2}, {"step": "CHC* + H* → CH2C*", "times": "1/2", "rev-vdW-DF2": [-0.18, 0.72, 5.2, 6.6, 7.5], "r²SCAN+rVV10": [-0.01, 0.81, 4.2, 5.7, 6.8], "optB88-vdW": [-0.21, 0.72, 5.2, 6.5, 7.5], "RPBE": [-0.39, 0.72, 5.2, 6.5, 7.5], "bonds_at_the_saddle": "C–H 1.54 Å", "log10_prefactor": 12.9}, {"step": "CH2C* + H* → CH2CH*", "times": "1/2", "rev-vdW-DF2": [0.03, 0.54, 7.0, 8.0, 8.8], "r²SCAN+rVV10": [0.11, 0.61, 6.2, 7.4, 8.3], "optB88-vdW": [-0.03, 0.52, 7.1, 8.2, 8.9], "RPBE": [0.03, 0.58, 6.6, 7.7, 8.5], "bonds_at_the_saddle": "C–H 1.77 Å", "log10_prefactor": 12.8}, {"step": "2 CH* → C2H2*", "rev-vdW-DF2": [-0.52, 0.97, 2.6, 4.4, 5.7], "r²SCAN+rVV10": [-0.52, 1.05, 1.7, 3.7, 5.1], "optB88-vdW": [-0.5, 0.96, 2.7, 4.5, 5.8], "RPBE": [-0.55, 0.98, 2.5, 4.3, 5.6], "bonds_at_the_saddle": "C–C 2.20 Å", "log10_prefactor": 13.0}, {"step": "C2H2* + H* → CH2CH*", "rev-vdW-DF2": [0.33, 0.87, 3.7, 5.3, 6.5], "r²SCAN+rVV10": [0.47, 0.97, 2.7, 4.5, 5.8], "optB88-vdW": [0.28, 0.87, 3.7, 5.3, 6.5], "RPBE": [0.27, 0.92, 3.2, 4.9, 6.2], "bonds_at_the_saddle": "C–H 1.66 Å", "log10_prefactor": 13.0}, {"step": "CH2CH* + H* → C2H4*", "times": "3/2", "rev-vdW-DF2": [-0.21, 0.69, 5.7, 7.0, 7.9], "r²SCAN+rVV10": [-0.06, 0.75, 5.1, 6.5, 7.5], "optB88-vdW": [-0.27, 0.74, 5.1, 6.5, 7.5], "RPBE": [-0.46, 0.63, 6.3, 7.5, 8.4], "bonds_at_the_saddle": "C–H 1.80 Å", "log10_prefactor": 13.1}, {"step": "C2H4* → C2H4(g)", "times": "3/2", "rev-vdW-DF2": [0.49, 0.49, 11.4, 12.1, 12.6], "r²SCAN+rVV10": [0.65, 0.65, 9.7, 10.7, 11.4], "optB88-vdW": [0.44, 0.44, 12.0, 12.6, 13.0], "RPBE": [-0.11, 0.0, 13.0, 13.1, 13.1], "log10_prefactor": 16.5}, {"step": "Al* → Al(s)", "reaction_energy_eV": {"rev-vdW-DF2": -0.18, "r²SCAN+rVV10": -0.28, "optB88-vdW": -0.12, "RPBE": -0.33}}]}]}, "competing_reactions": {"fastest_steps_of_each_reactant_and_ligand": {"Ni(PF3)4*": [{"step": "Ni(PF3)4* → Ni(PF3)4(g)", "rev-vdW-DF2": [0.45, 0.45, 12.9, 13.1, 13.1], "r²SCAN+rVV10": [0.52, 0.52, 12.1, 12.9, 13.1], "optB88-vdW": [0.63, 0.63, 10.9, 11.9, 12.6], "RPBE": [-0.18, 0.0, 13.0, 13.1, 13.1], "log10_prefactor": 17.0}, {"step": "Ni(PF3)4* → Ni(PF3)3* + PF3*", "values": "as above"}], "Al(CH3)3*": [{"step": "Al(CH3)3* → Al(CH3)2* + CH3*", "values": "as above"}, {"step": "Al(CH3)3* → Al(CH3)3(g)", "rev-vdW-DF2": [0.91, 0.91, 8.6, 10.2, 11.2], "r²SCAN+rVV10": [1.08, 1.08, 6.8, 8.6, 9.9], "optB88-vdW": [0.93, 0.93, 8.4, 10.0, 11.0], "RPBE": [-0.05, 0.0, 13.0, 13.1, 13.1], "log10_prefactor": 18.2}], "H2*": [{"step": "H2* → H2(g)", "values": "as above"}, {"step": "H2* → 2 H*", "note": "Its top is the highest of several saddles.", "rev-vdW-DF2": [-0.57, 0.21, 8.8, 9.0, 9.2], "r²SCAN+rVV10": [-0.86, 0.01, 10.9, 10.8, 10.7], "optB88-vdW": [-0.44, 0.33, 7.5, 8.0, 8.3], "RPBE": [-0.36, 0.38, 6.9, 7.5, 7.9], "bonds_at_the_saddle": "H–H 1.26 Å", "log10_prefactor": 10.9}], "PF3*": [{"step": "PF3* → PF3(g)", "values": "as above"}, {"step": "PF3* → PF2* + F*", "rev-vdW-DF2": [-0.15, 0.68, 6.3, 7.6, 8.4], "r²SCAN+rVV10": [-0.08, 0.84, 4.6, 6.2, 7.2], "optB88-vdW": [-0.19, 0.62, 6.9, 8.1, 8.8], "RPBE": [-0.08, 0.8, 5.1, 6.5, 7.5], "bonds_at_the_saddle": "P–F 2.39 Å", "log10_prefactor": 13.5}], "CH3*": [{"step": "CH3* → CH2* + H*", "values": "as above"}, {"step": "CH3* → CH3(g)", "rev-vdW-DF2": [1.69, 1.69, -0.5, 2.4, 4.4], "r²SCAN+rVV10": [1.69, 1.69, -0.6, 2.4, 4.4], "optB88-vdW": [1.59, 1.59, 0.5, 3.3, 5.2], "RPBE": [1.12, 1.12, 5.5, 7.4, 8.7], "log10_prefactor": 17.2}]}, "the_precursor_alone": {"about": "One dose and purge of the precursor on the clean face at 400 °C, in rev-vdW-DF2's simulation.", "gases_given_off_less_taken_up_per_nm2": {}, "left_on_each_nm2": {}}, "by_thermodynamics": {"about": "Each reactant's most favourable overall reaction by itself or with the film, whatever its rate, among the calculated solids and this network's gases, by rev-vdW-DF2's free energy at 300 °C.", "Ni(PF3)4": {"reaction": "5 NiAl(s) + Ni(PF3)4(g) → 4 AlF3(s) + 3 Ni2P(s) + AlP(s)", "electronic energy, and free energy at 200, 300 and 400 °C with each gas at 1 bar, in eV": {"rev-vdW-DF2": [-18.67, -17.05, -16.72, -16.39], "r²SCAN+rVV10": [-20.41, -18.78, -18.45, -18.12], "optB88-vdW": [-20.08, -18.45, -18.12, -17.79], "RPBE": [-14.41, -12.79, -12.46, -12.13]}, "agreement": "The functionals agree on the sign at 300 °C, where they differ by up to 5.99 eV, or 36% of its mean size."}, "Al(CH3)3": {"reaction": "2 NiAl(s) + Al(CH3)3(g) → Ni2Al3(s) + 3/4 C(s) + 9/4 CH4(g)", "electronic energy, and free energy at 200, 300 and 400 °C with each gas at 1 bar, in eV": {"rev-vdW-DF2": [-1.76, -2.04, -2.1, -2.16], "r²SCAN+rVV10": [-1.78, -2.06, -2.12, -2.18], "optB88-vdW": [-1.71, -1.98, -2.04, -2.1], "RPBE": [-1.58, -1.86, -1.92, -1.98]}, "agreement": "The functionals agree on the sign at 300 °C, where they differ by up to 0.20 eV, or 10% of its mean size."}, "H2": "none"}, "decomposition_in_the_gas": {"method": "Single points in Gaussian bases in our DFT code, on PBE0-D3(BJ) structures, for the single steps that a search with the learned potential OrbMol-v2 found likeliest. Saddles have transition-state theory's rates, and bonds that break without one a ceiling, from rejoining at every collision. The rates are for 10 Pa of the vapour in 100 Pa of N2, and are forward ones alone, so less is lost where the products rejoin. Surfaces, chains and routes of several steps aren't counted, and can be far faster. Against 5 measured rates of silanes' and aluminium alkyls' eliminations at high pressure, the rates were off by a mean factor of 18.1 in ωB97M-V, 19.8 in PBE0-D3(BJ) and 86.0 in r²SCAN-D4. As free-energy barriers, in ωB97M-V, 8 differences between them of over 0.2 eV (0.68 on average) were 29% off, and 100% had the right sign. So ωB97M-V missed our pass mark (tenfold, with differences under 50% off and 85% right in sign). No transition metal's rate was checked, nor the slowing at low pressure. These rates aren't in the simulation.", "Ni(PF3)4": {"fastest_at_400_°C": "Ni(PF3)4 → Ni(PF3)3 + PF3", "log10 of a ceiling on the calculated channels' forward rate per second at 200, 300 and 400 °C": {"ωB97M-V": [4.4, 6.3, 6.7], "PBE0-D3(BJ)": [3.4, 6.0, 6.6], "r²SCAN-D4": [0.8, 4.1, 6.1], "ωB97M(2)": [-0.8, 2.8, 5.3], "CCSD(T)": [2.4, 5.4, 6.5]}}, "Al(CH3)3": {"fastest_at_400_°C": "Al(CH3)3 → Al(CH3)2 + CH3", "log10 of a ceiling on the calculated channels' forward rate per second at 200, 300 and 400 °C": {"ωB97M-V": [-21.6, -14.8, -9.9], "PBE0-D3(BJ)": [-18.9, -12.6, -8.1], "r²SCAN-D4": [-17.6, -11.4, -7.1], "ωB97M(2)": [-21.1, -14.3, -9.6], "CCSD(T)": [-20.3, -13.7, -9.0]}}, "H2": {"fastest_at_400_°C": "H2 → 2 H", "log10 of a ceiling on the calculated channels' forward rate per second at 200, 300 and 400 °C": {"ωB97M-V": [-39.8, -31.6, -25.8], "PBE0-D3(BJ)": [-38.0, -30.1, -24.5], "r²SCAN-D4": [-39.4, -31.3, -25.6], "ωB97M(2)": [-39.8, -31.6, -25.8], "CCSD(T)": [-40.2, -31.9, -26.1]}}}}, "simulated_growth": {"about": "Simulated every 25 °C. Growth is the metal's atoms a nm² in the last cycle, and counts from 0.15. It's unlimited, as in chemical vapour deposition, if it's over 30 or if a dose of the precursor by itself still deposits over a quarter as much after 200 to 1,900 s of it, on the shared steps, which lack any traps or routes that this cycle's add. That deposit may then still be changing, by tenfold or more. What one reactant deposits otherwise is named at about that share, and etching is a net loss of the metal. Such rates assume an endless supply of gas. Self-limited growth needn't be saturated, since the cycle may clear the residues that stop a reactant by itself. A window is where growth is self-limited, the metal's share of the deposit is within 9 at.% of the film's, the precursor doesn't go on depositing with its residues, and no foreign solid is named. One is named only if it's favoured at the end of every dose (in unlimited growth, of the precursor's), among the elements and the incomplete set of compounds, nearly all binary, that were calculated. The face also has to hold over one atom a nm² of each of its foreign elements, even if only in whole ligands, so a solid may be favoured within a window too. Of several, the one that gains most for each of its atoms is named, though another may be more stable. All four functionals put every checked deposition from a halide, a carbonyl or RuO4 too far uphill, by about half of its enthalpy's mean size, so a lack of growth, or etching, may be false even where they agree.", "rev-vdW-DF2": {"outcomes": {"50 to 225 °C": "no growth of NiAl, with solid C favoured", "250 °C": "the cycles deposit an excess of the co-reactant's metal, with solid C favoured", "275 to 300 °C": "the cycles deposit an excess of the co-reactant's metal, with solid C favoured; the co-reactant by itself, from the clean face, goes on depositing its own metal", "325 to 350 °C": "the cycles deposit an excess of the co-reactant's metal, with solid C favoured", "375 °C": "the cycles deposit an excess of the co-reactant's metal, with solid C favoured; the co-reactant by itself, from the clean face, goes on depositing its own metal", "400 to 450 °C": "the cycles deposit an excess of the co-reactant's metal, with solid C favoured", "475 to 500 °C": "the cycles deposit an excess of the co-reactant's metal", "525 to 550 °C": "the cycles deposit an excess of the co-reactant's metal; the co-reactant by itself, from the clean face, goes on depositing its own metal", "575 to 650 °C": "the cycles deposit an excess of the co-reactant's metal"}, "°C": [100, 150, 200, 250, 300, 350, 400], "Ni in a cycle": [0, 0, 0, 0, 0, 0, 0], "Al in a cycle": [0.013, 0, 0.17, 1.4, 3.0, 3.3, 4.0], "Ni from the precursor alone": [0, 0, 0, 0, 0, 0, 0], "atoms from Al(CH3)3 alone, in one dose after a long exposure of the clean face": [0, 0, 0, 0.063, 0.47, 0.084, 0.034], "at_225_°C_where_the_cycles_give_no_growth": {"left_on_each_nm2": {"Al*": 13, "Al(CH3)*": 7.5, "C2*": 0.91, "C*": 0.13}, "most_limiting_step": "Ni(PF3)4* → Ni(PF3)3* + PF3*, in the dose and purge of Ni(PF3)4. Its barrier on the bare face is 1.29 eV. Made ten times faster both ways, it raises the growth a few cycles later from 2.8e-08 to 2.8e-07, the most of 54 tried that pile up no residue. Over the last 20 of 200 more cycles the mean growth is 2.8e-07 with that haste, and 2.8e-08 without."}}, "r²SCAN+rVV10": {"outcomes": {"50 to 150 °C": "no growth of NiAl, with solid C favoured", "175 to 200 °C": "no growth of NiAl, with solid Al4C3 favoured", "225 to 275 °C": "no growth of NiAl, with solid C favoured", "300 to 325 °C": "the cycles deposit an excess of the co-reactant's metal, with solid C favoured", "350 to 375 °C": "the cycles deposit an excess of the co-reactant's metal, with solid C favoured; the co-reactant by itself, from the clean face, goes on depositing its own metal", "400 to 425 °C": "the cycles deposit an excess of the co-reactant's metal, with solid C favoured", "450 to 525 °C": "the cycles deposit an excess of the co-reactant's metal, with solid C favoured; the co-reactant by itself, from the clean face, goes on depositing its own metal", "550 to 625 °C": "the cycles deposit an excess of the co-reactant's metal; the co-reactant by itself, from the clean face, goes on depositing its own metal", "650 °C": "the cycles deposit an excess of the co-reactant's metal"}, "°C": [100, 150, 200, 250, 300, 350, 400], "Ni in a cycle": [0, 0, 0, 0, 0, 0, 0], "Al in a cycle": [0, 0.03, 0.059, 0.42, 1.9, 4.0, 5.6], "Ni from the precursor alone": [0, 0, 0, 0, 0, 0, 0], "atoms from Al(CH3)3 alone, in one dose after a long exposure of the clean face": [0, 0, 0, 0, 0.028, 0.19, 0.07], "still_changing_in_the_last_cycle": "150 and 200 °C", "at_275_°C_where_the_cycles_give_no_growth": {"left_on_each_nm2": {"Al*": 13, "Al(CH3)*": 7.6}, "most_limiting_step": "Ni(PF3)4* → Ni(PF3)3* + PF3*, in the dose and purge of Ni(PF3)4. Its barrier on the bare face is 1.52 eV. Made ten times faster both ways, it raises the growth a few cycles later from 1.6e-08 to 1.6e-07, the most of 58 tried that pile up no residue. Over the last 20 of 200 more cycles the mean growth is 1.6e-07 with that haste, and 1.6e-08 without."}}, "optB88-vdW": {"outcomes": {"50 to 300 °C": "no growth of NiAl, with solid C favoured", "325 to 350 °C": "the cycles deposit an excess of the co-reactant's metal, with solid C favoured", "375 °C": "the cycles deposit an excess of the co-reactant's metal, with solid C favoured; the co-reactant by itself, from the clean face, goes on depositing its own metal", "400 °C": "the cycles deposit an excess of the co-reactant's metal, with solid C favoured", "425 °C": "the cycles deposit an excess of the co-reactant's metal, with solid C favoured; the co-reactant by itself, from the clean face, goes on depositing its own metal", "450 to 500 °C": "the cycles deposit an excess of the co-reactant's metal, with solid C favoured", "525 °C": "the cycles deposit an excess of the co-reactant's metal", "550 to 575 °C": "the cycles deposit an excess of the co-reactant's metal; the co-reactant by itself, from the clean face, goes on depositing its own metal", "600 °C": "the cycles deposit an excess of the co-reactant's metal", "625 to 650 °C": "the cycles deposit an excess of the co-reactant's metal, with solid AlP favoured"}, "°C": [100, 150, 200, 250, 300, 350, 400], "Ni in a cycle": [0, 0, 0, 0, 0, 0, 0], "Al in a cycle": [0.0072, 0, 0, 0, 0.41, 2.0, 3.4], "Ni from the precursor alone": [0, 0, 0, 0, 0, 0, 0], "atoms from Al(CH3)3 alone, in one dose after a long exposure of the clean face": [0, 0, 0, 0, 0.026, 0.067, 0.043], "still_changing_in_the_last_cycle": "125 to 150 and 650 °C", "at_300_°C_where_the_cycles_give_no_growth": {"left_on_each_nm2": {"Al*": 13, "Al(CH3)*": 6.4, "C2*": 0.38, "C*": 0.11}, "most_limiting_step": "Ni(PF3)4* → Ni(PF3)3* + PF3*, in the dose and purge of Ni(PF3)4. Its barrier on the bare face is 1.20 eV. Made ten times faster both ways, it raises the growth a few cycles later from 0.00021 to 0.0021, the most of 44 tried that pile up no residue. Over the last 20 of 200 more cycles the mean growth is 0.0019 with that haste, and 0.00021 without."}}, "RPBE": {"outcomes": {"50 to 150 °C": "no growth of NiAl", "175 to 375 °C": "no growth of NiAl, with solid C favoured", "400 to 425 °C": "the cycles deposit an excess of the co-reactant's metal, with solid C favoured", "450 °C": "the cycles deposit an excess of the co-reactant's metal", "475 to 650 °C": "the cycles deposit an excess of the co-reactant's metal; the co-reactant by itself, from the clean face, goes on depositing its own metal"}, "°C": [100, 150, 200, 250, 300, 350, 400], "Ni in a cycle": [0, 0, 0, 0, 0, 0, 0], "Al in a cycle": [0, 0, 0, 0.0055, 0, 0.3, 1.1], "Ni from the precursor alone": [0, 0, 0, 0, 0, 0, 0], "atoms from Al(CH3)3 alone, in one dose after a long exposure of the clean face": [0, 0, 0, 0, 0.013, 0.033, 0.061], "still_changing_in_the_last_cycle": "325 °C", "at_375_°C_where_the_cycles_give_no_growth": {"left_on_each_nm2": {"Al*": 13, "Al(CH3)*": 4.1}}}, "rev-vdW-DF2, if every adsorbate crowds every other": {"50 to 325 °C": "no growth of NiAl, with solid C favoured", "350 to 650 °C": "no growth of NiAl"}}, "one_simulated_cycle": {"about": "Cycle 100 of rev-vdW-DF2's simulation at 400 °C, on each nm². Only the largest amounts are given.", "doses": [{"dose": "Ni(PF3)4", "gases_given_off_less_taken_up": {"H2(g)": 1.4}, "left_after_its_purge": {"Al*": 13, "Al(CH3)*": 4.1, "C2*": 0.83, "C*": 0.29}, "change_in_solids": {"Al(s)": 0.95}}, {"dose": "Al(CH3)3", "gases_given_off_less_taken_up": {"H2(g)": 10, "Al(CH3)3(g)": -4.2, "CH3(g)": 2.9, "AlH(CH3)2(g)": 0.19, "C2H2(g)": 0.14}, "left_after_its_purge": {"Al*": 13, "Al(CH3)*": 6.4, "C2*": 4.4}, "change_in_solids": {"Al(s)": 1.7}}, {"dose": "H2", "gases_given_off_less_taken_up": {"C2H2(g)": 4.3, "H2(g)": -2.8, "C2H4(g)": 0.19, "CH4(g)": 0.09, "CH3(g)": 0.0064}, "left_after_its_purge": {"Al*": 13, "Al(CH3)*": 5.0, "C2*": 0.35, "C*": 0.3}, "change_in_solids": {"Al(s)": 1.4}}]}, "simulated_window_up_to_400_°C": {"rev-vdW-DF2": "none", "r²SCAN+rVV10": "none", "optB88-vdW": "none", "RPBE": "none", "agreement": "No functional has one.", "rev-vdW-DF2, if every adsorbate crowds every other": "none"}}